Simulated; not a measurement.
{"material": "P-62m TaN(11-20) on Pa-3 PdSb₂(100)", "family": "joints between two conductors", "design": {"substrate": "PdSb2", "film": "TaN", "fit": 1}, "method": "One abrupt interface between two stoichiometric slabs in vacuum, at 0 K, with the film strained to the substrate. Indices are on the axes of each space group's standard setting. Each crystal was relaxed beforehand in r²SCAN+rVV10 in VASP. The learned potential PET-MAD ranked its faces and endings, and with D3 chose the arrangement, and but for magnetic metals and some other magnets set the film's thinning and inner displacements and each slab's far face, which DFT holds as they are. r²SCAN+rVV10 in our DFT code (PAW, 480 eV, dipole correction) relaxed up to 6 Å on each side of the interface, and the same atoms of each slab alone, for up to three pairs of endings. The values are those of the pair with the highest work of separation less the cost of its two cuts, which is the potential's less what the bare slabs gain in DFT. That pair's bare film is then compared, by its shape, with a table, made once beforehand, of the substrates that this library's calculations relaxed for the same cut of its face. Here the most like of them lies clearly above the lowest in a cell that tiles this one, of those with no more paired anions. So the film is also started from that lowest slab, strained to fit, and relaxed and run in the same way as the search's. It ends 0.54 J/m² lower, so the work of separation, the film's bare levels and the contact potential are that film's.", "check_against_measurements": {"summary": "The works were compared with published values for 30 pairs. The 6 pairs of solid elements, whose values rest on estimated surface energies, were 0.27 J/m² off (root mean square), but the 24 of a metal on a carbide, nitride or boride, mostly measured as liquid drops and then raised by 28% (the median by which the solid metals' calculated surface energies exceed their liquids' measured surface tensions), were 1.3 J/m² too high on average, and their differences hardly beat predicting none (1.15 against 1.26 J/m²). The work functions of 41 faces, nearly all of elements, were 0.31 eV off, and 0.11 eV too low on average. Works between other compounds, and the distance, are unchecked. About a fifth of the library was added after this comparison: most of its magnets, ordered alloys and semimetals, every crystal of over 24 atoms, and those with Pr, Nd or a noble gas.", "properties": {"work of separation": {"bar": "missed, with an error in a change of 1.18 J/m², against a bar of 0.45 and 1.44 for predicting no change", "least_change_taken_as_resolved": "1.45 J/m²"}, "contact potential": {"bar": "missed, with an error in a change of 0.41 eV, against a bar of 0.30 and 0.82 for predicting no change", "least_change_taken_as_resolved": "0.45 eV"}}}, "warnings": ["Nothing tests how far the two crystals would react in time, or whether this interface could be grown. Other faces, endings or oxygen contents can give very different values."], "caution": "Some of these results are doubtful; see the notes after them.", "substrate": {"formula": "PdSb2", "space_group": "Pa-3", "lattice_lengths_A": [6.495, 6.495, 6.495], "face": "(100)", "cells_in_the_ending": 1, "outer_planes_before_relaxing": "Sb₂, Pd₂ at 0.8 Å, Sb₂ at 1.6 Å", "on_the_relaxed_bare_face": "each element's outermost atom lies at a depth of 0.0 Å for Sb and 0.9 Å for Pd", "bare_work_function_eV": 4.65}, "film": {"formula": "TaN", "space_group": "P-62m", "lattice_lengths_A": [5.193, 5.193, 2.905], "face": "(11-20)", "cells_in_the_ending": 1, "outer_planes_before_relaxing": "N₂, N at 0.5 Å, Ta₃ at 1.0 Å, N₂ at 2.6 Å", "on_the_relaxed_bare_face": "each element's outermost atom lies at a depth of 0.0 Å for N and 0.6 Å for Ta", "note": "The lattice lengths are the unstrained crystal's, and the bare levels the strained film's.", "bare_work_function_eV": 5.16}, "fit": "5 cells of TaN(11-20) on 3 of PdSb₂(100), with [1-101] along [011], in 126.5 Å² and 222 atoms; the film is strained by +0.0% and −3.1% in the plane and +1.5% along its normal", "values": {"work_of_separation_J_per_m2": null, "shortest_distance_across_A": 2.1, "contact_potential_eV": 0.51}, "standard_errors": {}, "definitions": {"work_of_separation_J_per_m2": "The energy to part the interface into two relaxed slabs, with the film still strained.", "shortest_distance_across_A": "The shortest distance between an atom of the substrate and one of the film.", "contact_potential_eV": "The film's work function less the substrate's, on the bare faces that join."}, "search": ["PdSb₂ ends, before relaxing and in one cell of its face, in Sb₂, Pd₂ at 0.8 Å, Sb₂ at 1.6 Å", "TaN ends, before relaxing and in one cell of its face, in N₂, N at 0.5 Å, Ta₃ at 1.0 Å, N₂ at 2.6 Å"], "other_endings": [], "bonding": "shortest distance across 2.10 Å (N–Sb, the film's atom first); contacts within 1.17 times their covalent radii and 0.7 Å of both atoms' shortest: N–Sb 4.7 per nm² at 2.10–2.23 Å", "structure": {"cell_A": [[6.495, 6.495, 0.0], [-12.99, 6.495, 0.0], [0.0, 0.0, 38.4]], "symbols": "Sb Sb Pd Pd Sb Sb Sb Sb Pd Pd Sb Sb Sb Sb Pd Pd Sb Sb Sb Sb Pd Pd Sb Sb Sb Sb Pd Pd Sb Sb Sb Sb Pd Pd Sb Sb Sb Sb Pd Pd Sb Sb Sb Sb Pd Pd Sb Sb Sb Sb Pd Pd Sb Sb Sb Sb Pd Pd Sb Sb Sb Sb Pd Pd Sb Sb Sb Sb Pd Pd Sb Sb Ta Ta Ta N N N Ta Ta Ta N N N Ta Ta Ta N N N Ta Ta Ta N N N Ta Ta Ta N N N Ta Ta Ta N N N Ta Ta Ta N N N Ta Ta Ta N N N Ta Ta Ta N N N Ta Ta Ta N N N Ta Ta Ta N N N Ta Ta Ta N N N Ta Ta Ta N N N Ta Ta Ta N N N Ta Ta Ta N N N Ta Ta Ta N N N Ta Ta Ta N N N Ta Ta Ta N N N Ta Ta Ta N N N Ta Ta Ta N N N Ta Ta Ta N N N Ta Ta Ta N N N Ta Ta Ta N N N Ta Ta Ta N N N Ta Ta Ta N N N", "substrate_atoms": 72, "positions_from_the_learned_potential_A": [[-8.8, 4.78, 6.87], [-0.94, 8.03, 6.88], [-6.54, 10.31, 7.85], [-3.21, 7.06, 7.84], [-4.09, 9.48, 8.25], [-12.15, 6.24, 8.25], [-8.85, 5.63, 9.95], [-0.89, 8.88, 9.95], [-6.47, 6.51, 10.79], [-3.27, 9.76, 10.79], [-4.07, 7.32, 11.59], [-5.67, 10.56, 11.59], [-2.41, 10.6, 13.2], [-0.87, 7.38, 13.17], [-6.5, 9.74, 14.07], [-3.24, 6.51, 14.04], [-4.05, 8.95, 14.79], [-5.68, 12.19, 14.68], [-8.9, 5.63, 16.52], [-0.83, 8.94, 16.52], [-6.51, 6.51, 17.1], [-3.22, 9.72, 17.27], [-4.18, 7.33, 17.76], [-5.56, 10.73, 17.74], [4.18, 4.78, 6.87], [-7.44, 8.03, 6.88], [-0.05, 3.81, 7.85], [-9.7, 7.06, 7.84], [2.4, 2.99, 8.25], [0.84, 6.24, 8.25], [4.14, 5.63, 9.95], [-7.39, 8.88, 9.95], [-12.96, 6.51, 10.79], [3.22, 3.26, 10.79], [-10.56, 7.32, 11.59], [0.82, 4.07, 11.59], [-8.9, 10.58, 13.21], [-7.35, 7.36, 13.19], [-0.01, 3.25, 14.06], [-9.74, 6.5, 14.07], [2.43, 2.44, 14.8], [0.82, 5.69, 14.66], [4.09, 5.61, 16.47], [-7.38, 8.89, 16.49], [-0.02, 0.02, 17.08], [-9.75, 9.71, 17.26], [-10.69, 7.34, 17.9], [0.88, 4.2, 17.74], [-2.31, 4.78, 6.87], [-0.94, 1.54, 6.88], [-6.54, 3.81, 7.85], [3.29, 7.06, 7.84], [-4.09, 2.99, 8.25], [-5.66, 6.24, 8.25], [-2.36, 5.63, 9.95], [-0.89, 2.38, 9.95], [0.02, 6.51, 10.79], [-3.27, 3.26, 10.79], [2.43, 7.32, 11.59], [-5.67, 4.07, 11.59], [-2.4, 4.11, 13.18], [-0.87, 0.87, 13.17], [-0.02, 9.75, 14.05], [3.25, 6.48, 14.04], [-4.08, 2.44, 14.72], [-5.67, 5.68, 14.7], [-2.37, 5.64, 16.44], [-0.9, 2.4, 16.48], [-0.0, 6.53, 17.07], [-3.27, 3.28, 17.16], [2.33, 7.41, 17.75], [-5.57, 4.24, 17.9], [4.29, 4.43, 31.53], [1.72, 2.53, 31.21], [-12.61, 6.33, 31.2], [-0.25, 1.83, 31.2], [1.01, 4.34, 30.27], [4.99, 5.81, 30.26], [-0.25, 1.82, 28.87], [-6.74, 11.57, 28.66], [2.34, 3.77, 28.66], [4.29, 4.42, 28.1], [5.51, 6.85, 27.7], [0.48, 3.29, 27.7], [4.29, 4.41, 26.1], [1.7, 2.47, 26.08], [-12.6, 6.36, 26.08], [-0.25, 1.82, 25.51], [0.92, 4.2, 25.02], [5.07, 5.93, 25.02], [-0.25, 1.82, 23.47], [-6.74, 11.57, 23.43], [2.33, 3.75, 23.44], [4.29, 4.41, 22.84], [5.49, 6.79, 22.4], [0.5, 3.35, 22.39], [4.28, 4.42, 20.78], [1.7, 2.49, 20.8], [-12.65, 6.35, 20.75], [-0.25, 1.83, 20.21], [0.91, 4.19, 19.83], [5.04, 5.94, 19.83], [-6.1, 9.62, 31.53], [-8.67, 7.72, 31.21], [-10.02, 5.03, 31.2], [-10.64, 7.03, 31.2], [-9.39, 9.54, 30.27], [-5.4, 11.0, 30.26], [-10.65, 7.02, 28.87], [-4.15, 10.27, 28.66], [-8.05, 8.96, 28.66], [-6.1, 9.62, 28.1], [-4.88, 12.05, 27.7], [-9.91, 8.48, 27.7], [-6.1, 9.61, 26.1], [-8.69, 7.67, 26.08], [-10.0, 5.06, 26.08], [-10.65, 7.01, 25.51], [-9.47, 9.39, 25.02], [-5.32, 11.13, 25.02], [-10.66, 7.0, 23.46], [-4.14, 10.27, 23.43], [-8.06, 8.95, 23.44], [-6.11, 9.6, 22.87], [-4.91, 11.98, 22.34], [-9.89, 8.51, 22.38], [-6.11, 9.58, 20.83], [-8.66, 7.7, 20.76], [-9.98, 5.02, 20.75], [-10.64, 7.01, 20.09], [-9.47, 9.4, 19.8], [-5.36, 11.1, 19.8], [-3.5, 8.32, 31.53], [-6.07, 6.42, 31.21], [-7.42, 3.73, 31.2], [-8.04, 5.73, 31.2], [-6.79, 8.24, 30.27], [-2.81, 9.7, 30.26], [-8.05, 5.72, 28.87], [-1.55, 8.97, 28.66], [-5.45, 7.66, 28.66], [-3.5, 8.32, 28.1], [-2.28, 10.75, 27.7], [-7.31, 7.18, 27.7], [-3.5, 8.31, 26.1], [-6.09, 6.37, 26.08], [-7.4, 3.76, 26.08], [-8.05, 5.72, 25.51], [-6.87, 8.1, 25.02], [-2.73, 9.83, 25.02], [-8.05, 5.7, 23.47], [-1.54, 8.97, 23.44], [-5.46, 7.65, 23.43], [-3.49, 8.32, 22.86], [-2.31, 10.68, 22.38], [-7.3, 7.22, 22.4], [-3.48, 8.35, 20.82], [-6.12, 6.4, 20.76], [-7.43, 3.72, 20.76], [-8.06, 5.71, 20.22], [-6.86, 8.1, 19.86], [-2.74, 9.83, 19.79], [-0.9, 7.03, 31.53], [-3.47, 5.12, 31.21], [-4.82, 2.43, 31.2], [-5.44, 4.43, 31.2], [-4.19, 6.94, 30.27], [-0.21, 8.4, 30.26], [-5.45, 4.42, 28.87], [1.05, 7.67, 28.66], [-2.85, 6.36, 28.66], [-0.9, 7.02, 28.1], [0.31, 9.45, 27.7], [-4.72, 5.89, 27.7], [-0.9, 7.01, 26.1], [-3.5, 5.07, 26.08], [-4.8, 2.46, 26.08], [-5.45, 4.42, 25.51], [-4.27, 6.8, 25.02], [-0.13, 8.53, 25.02], [-5.44, 4.43, 23.46], [1.05, 7.67, 23.44], [-2.86, 6.35, 23.43], [-0.9, 7.01, 22.83], [0.29, 9.41, 22.4], [-4.69, 5.93, 22.35], [-0.89, 7.0, 20.77], [-3.45, 5.07, 20.75], [-4.82, 2.42, 20.81], [-5.46, 4.4, 20.12], [-4.23, 6.8, 19.8], [-0.12, 8.53, 19.85], [1.7, 5.73, 31.53], [-0.88, 3.83, 31.21], [-2.22, 1.13, 31.2], [-2.85, 3.13, 31.2], [-1.59, 5.64, 30.27], [2.39, 7.11, 30.26], [-2.85, 3.12, 28.87], [3.65, 6.37, 28.66], [-0.25, 5.07, 28.66], [1.7, 5.72, 28.1], [2.91, 8.15, 27.7], [-2.12, 4.59, 27.7], [1.7, 5.71, 26.1], [-0.9, 3.77, 26.08], [-2.2, 1.16, 26.08], [-2.85, 3.12, 25.51], [-1.67, 5.5, 25.02], [2.47, 7.23, 25.02], [-2.86, 3.11, 23.47], [3.65, 6.36, 23.44], [-0.27, 5.06, 23.44], [1.69, 5.71, 22.87], [2.89, 8.07, 22.39], [-2.1, 4.62, 22.4], [1.69, 5.7, 20.85], [-0.93, 3.77, 20.78], [-2.19, 1.14, 20.78], [-2.87, 3.09, 20.19], [-1.66, 5.47, 19.84], [2.47, 7.2, 19.83]], "relaxed_positions_A": [[-8.8, 4.78, 6.87], [-0.94, 8.03, 6.88], [-6.54, 10.31, 7.85], [-3.21, 7.06, 7.84], [-4.09, 9.48, 8.25], [-12.15, 6.24, 8.25], [-8.85, 5.63, 9.95], [-0.89, 8.88, 9.95], [-6.47, 6.51, 10.79], [-3.27, 9.76, 10.79], [-4.07, 7.32, 11.59], [-5.67, 10.56, 11.59], [-2.41, 10.56, 13.2], [-0.83, 7.3, 13.18], [-6.5, 9.7, 14.06], [-3.23, 6.46, 14.03], [-4.04, 8.89, 14.77], [-5.67, 12.13, 14.7], [-8.92, 5.6, 16.49], [-0.84, 8.9, 16.46], [-6.55, 6.49, 17.11], [-3.21, 9.7, 17.28], [-4.21, 7.33, 17.75], [-5.57, 10.69, 17.71], [4.18, 4.78, 6.87], [-7.44, 8.03, 6.88], [-0.05, 3.81, 7.85], [-9.7, 7.06, 7.84], [2.4, 2.99, 8.25], [0.84, 6.24, 8.25], [4.14, 5.63, 9.95], [-7.39, 8.88, 9.95], [-12.96, 6.51, 10.79], [3.22, 3.26, 10.79], [-10.56, 7.32, 11.59], [0.82, 4.07, 11.59], [-8.9, 10.54, 13.2], [-7.32, 7.3, 13.2], [-0.01, 3.2, 14.06], [-9.73, 6.46, 14.06], [2.45, 2.39, 14.8], [0.83, 5.62, 14.67], [4.05, 5.56, 16.46], [-7.38, 8.85, 16.46], [-0.08, -0.01, 17.13], [-9.75, 9.66, 17.31], [-10.74, 7.31, 17.88], [0.88, 4.2, 17.71], [-2.31, 4.78, 6.87], [-0.94, 1.54, 6.88], [-6.54, 3.81, 7.85], [3.29, 7.06, 7.84], [-4.09, 2.99, 8.25], [-5.66, 6.24, 8.25], [-2.36, 5.63, 9.95], [-0.89, 2.38, 9.95], [0.02, 6.51, 10.79], [-3.27, 3.26, 10.79], [2.43, 7.32, 11.59], [-5.67, 4.07, 11.59], [-2.4, 4.05, 13.19], [-0.84, 0.81, 13.19], [-0.01, 9.7, 14.03], [3.27, 6.44, 14.03], [-4.07, 2.37, 14.72], [-5.66, 5.62, 14.71], [-2.41, 5.62, 16.46], [-0.91, 2.37, 16.47], [-0.05, 6.52, 17.1], [-3.27, 3.26, 17.19], [2.3, 7.4, 17.72], [-5.61, 4.2, 17.89], [4.31, 4.42, 31.48], [1.74, 2.52, 31.17], [-12.6, 6.32, 31.16], [-0.24, 1.83, 31.16], [1.02, 4.34, 30.23], [5.0, 5.8, 30.22], [-0.24, 1.82, 28.83], [-6.73, 11.56, 28.62], [2.36, 3.76, 28.62], [4.31, 4.42, 28.06], [5.52, 6.85, 27.66], [0.49, 3.28, 27.66], [4.31, 4.41, 26.06], [1.71, 2.47, 26.03], [-12.58, 6.35, 26.03], [-0.24, 1.81, 25.47], [0.94, 4.2, 24.98], [5.08, 5.93, 24.98], [-0.24, 1.82, 23.42], [-6.72, 11.57, 23.39], [2.35, 3.75, 23.4], [4.31, 4.41, 22.84], [5.49, 6.78, 22.37], [0.52, 3.35, 22.36], [4.3, 4.42, 20.79], [1.72, 2.49, 20.77], [-12.64, 6.34, 20.72], [-0.23, 1.82, 20.21], [0.93, 4.19, 19.81], [5.06, 5.93, 19.8], [-6.08, 9.62, 31.48], [-8.66, 7.72, 31.17], [-10.0, 5.02, 31.16], [-10.63, 7.02, 31.16], [-9.37, 9.53, 30.23], [-5.39, 11.0, 30.22], [-10.63, 7.02, 28.83], [-4.13, 10.27, 28.62], [-8.03, 8.96, 28.62], [-6.08, 9.61, 28.06], [-4.87, 12.04, 27.66], [-9.9, 8.48, 27.66], [-6.08, 9.61, 26.06], [-8.68, 7.67, 26.03], [-9.98, 5.05, 26.03], [-10.63, 7.01, 25.47], [-9.46, 9.39, 24.98], [-5.31, 11.12, 24.98], [-10.64, 7.0, 23.41], [-4.13, 10.27, 23.39], [-8.05, 8.94, 23.4], [-6.09, 9.6, 22.87], [-4.9, 11.97, 22.32], [-9.87, 8.53, 22.34], [-6.09, 9.59, 20.84], [-8.63, 7.71, 20.73], [-9.96, 5.02, 20.73], [-10.62, 7.01, 20.06], [-9.44, 9.42, 19.77], [-5.34, 11.1, 19.77], [-3.49, 8.32, 31.48], [-6.06, 6.42, 31.17], [-7.41, 3.73, 31.16], [-8.03, 5.72, 31.16], [-6.78, 8.23, 30.23], [-2.79, 9.7, 30.22], [-8.04, 5.72, 28.83], [-1.54, 8.97, 28.62], [-5.44, 7.66, 28.62], [-3.49, 8.31, 28.06], [-2.27, 10.75, 27.66], [-7.3, 7.18, 27.66], [-3.49, 8.31, 26.06], [-6.08, 6.37, 26.03], [-7.39, 3.75, 26.03], [-8.03, 5.71, 25.47], [-6.86, 8.09, 24.98], [-2.71, 9.83, 24.98], [-8.04, 5.71, 23.41], [-1.53, 8.97, 23.4], [-5.45, 7.64, 23.39], [-3.48, 8.31, 22.85], [-2.3, 10.67, 22.36], [-7.28, 7.24, 22.37], [-3.48, 8.34, 20.82], [-6.11, 6.41, 20.74], [-7.42, 3.72, 20.74], [-8.04, 5.72, 20.2], [-6.83, 8.1, 19.83], [-2.73, 9.83, 19.77], [-0.89, 7.02, 31.48], [-3.46, 5.12, 31.17], [-4.81, 2.43, 31.16], [-5.43, 4.43, 31.16], [-4.18, 6.93, 30.23], [-0.2, 8.4, 30.22], [-5.44, 4.42, 28.83], [1.06, 7.67, 28.62], [-2.84, 6.36, 28.62], [-0.89, 7.01, 28.06], [0.33, 9.45, 27.66], [-4.7, 5.88, 27.66], [-0.89, 7.01, 26.06], [-3.48, 5.07, 26.03], [-4.79, 2.45, 26.03], [-5.44, 4.41, 25.47], [-4.26, 6.79, 24.98], [-0.12, 8.53, 24.98], [-5.43, 4.42, 23.41], [1.07, 7.67, 23.4], [-2.85, 6.35, 23.39], [-0.89, 7.01, 22.83], [0.3, 9.39, 22.36], [-4.68, 5.94, 22.33], [-0.87, 7.0, 20.78], [-3.42, 5.08, 20.73], [-4.81, 2.43, 20.78], [-5.44, 4.4, 20.1], [-4.22, 6.8, 19.79], [-0.1, 8.53, 19.82], [1.71, 5.72, 31.48], [-0.86, 3.82, 31.17], [-2.21, 1.13, 31.16], [-2.83, 3.13, 31.16], [-1.58, 5.63, 30.23], [2.4, 7.1, 30.22], [-2.84, 3.12, 28.83], [3.66, 6.37, 28.62], [-0.24, 5.06, 28.62], [1.71, 5.71, 28.06], [2.93, 8.15, 27.66], [-2.11, 4.58, 27.66], [1.71, 5.71, 26.06], [-0.89, 3.77, 26.03], [-2.19, 1.16, 26.03], [-2.84, 3.11, 25.47], [-1.66, 5.49, 24.98], [2.48, 7.23, 24.98], [-2.84, 3.1, 23.42], [3.67, 6.36, 23.4], [-0.25, 5.05, 23.4], [1.71, 5.71, 22.86], [2.9, 8.06, 22.36], [-2.08, 4.64, 22.37], [1.7, 5.71, 20.84], [-0.91, 3.79, 20.76], [-2.17, 1.14, 20.76], [-2.84, 3.1, 20.2], [-1.64, 5.47, 19.81], [2.48, 7.21, 19.8]], "largest_force_eV_per_A": 0.072}, "notes_on_the_results": {"warnings": ["Alone, the slab of TaN has rearranged, moving an atom of Ta by 1.5 Å. Its bare levels are that slab's, and the work is measured against it.", "The joined cell is the search's own, and wasn't started again from the lower bare film, so it may not be the lowest. A lower one would have a higher work, and could have another line-up and dipole.", "The comparison with measurements had each search's own bare slabs and joined cell, so it doesn't test a work that is found this way."], "why_null": "Values of work_of_separation_J_per_m2 that aren't known to be sound are left out."}, "run_times": ["structure search with the learned potential PET-MAD and D3 (222 atoms): 408 s on 16 vCPUs (AMD EPYC).", "r²SCAN+rVV10 relaxation of a slab in our DFT code, 3 runs (72 to 222 atoms): 147 to 661 s each on 16 vCPUs (AMD EPYC, Intel Xeon).", "r²SCAN+rVV10 single point of a slab in our DFT code, 3 runs (72 to 222 atoms): 70 to 441 s each on 16 vCPUs (AMD EPYC).", "r²SCAN+rVV10 relaxation of the film that starts from the table's slab in our DFT code (150 atoms): 201 s on 16 vCPUs (Intel Xeon).", "r²SCAN+rVV10 single point of the film that starts from the table's slab in our DFT code (150 atoms): 74 s on 16 vCPUs (Intel Xeon)."]}